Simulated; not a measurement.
{"formula": "RhIr(BO3)2", "space_group": "R-3", "property": "band gap under pressure", "method": {"name": "r²SCAN, from cells of slightly less and more volume with the shape and atoms relaxed, at 0 K", "program": "dft", "known_error": "In our tests of r²SCAN on nine mostly stiff crystals without moments, the gap's dE/d ln V was on average 1.0 eV from the measured one and its dE/dP 7 meV per GPa, though a soft crystal's error per GPa can be many times that."}, "notes": ["The slopes leave out spin–orbit coupling, which can change them.", "The remaining notes are on the crystal's structure and ground state.", "In our tests on compounds of Rh, Ir, Pd, Pt or Au with oxygen or a halogen, the gap in r²SCAN was typically 30 to 50% narrower than HSE06's, which may itself be too wide."], "structure": {"cell": {"a": 4.669, "c": 14.492}, "sites": [["Rh", "3a", 0, 0, 0], ["Ir", "3b", 0, 0, 0.5], ["B", "6c", 0, 0, 0.2503], ["O", "18f", 0.0006, 0.2943, 0.25]], "relaxed_in": "r²SCAN", "starting_structure": "a calculated one from the Open Quantum Materials Database"}, "values": {"gap_slope_with_pressure_meV_per_GPa": 20.3, "gap_slope_with_log_volume_eV": -4.54, "least_direct_gap_slope_with_log_volume_eV": -4.64, "hydrostatic_bulk_modulus_GPa": 223}, "ground_state": {"method": "r²SCAN", "program": "dft", "energy_above_hull_meV_per_atom": 46, "band_gap_eV": 1.65, "band_gap_with_spin_orbit_eV": 1.59, "magnetic_order": "none"}, "notes_on_the_results": {"notes": ["With 2% less and more volume (steps of 0.02 in ln V), and the shape and atoms relaxed, the pressure changes by +4.65 and −4.29 GPa, which is a bulk modulus of 223 GPa. Each 1% of volume changes a by 0.16% and c by 0.68%.", "The r²SCAN gap changes by +92 meV when squeezed and by −90 meV when stretched, so dE/d ln V is −4.54 eV and dE/dP is 20.3 meV per GPa.", "The least direct gap changes by +94 meV when squeezed and by −92 meV when stretched, so its dE/d ln V is −4.64 eV and its dE/dP is 20.8 meV per GPa."]}, "run_times": {"this_property": ["r²SCAN relaxation in a fixed cell, 5 runs (10 atoms, 448 k-points): from 6 s (1 step) to 9 s (3 steps) on 16 vCPUs (AMD EPYC), summing to 37 s.", "r²SCAN single point with band energies, 3 runs (10 atoms, 100 k-points, bands at 38 k-points): 7 s each on 4 vCPUs (AMD EPYC), summing to 21 s.", "Together these used 11 vCPU-minutes."]}}